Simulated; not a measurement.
{"material": "amorphous Ta₄₃Zr₃₈Ti₁₉ oxide", "nominal_atomic_percent": {"O": 68.9, "Ta": 13.37, "Ti": 5.91, "Zr": 11.82}, "how_its_cells_were_made": "The learned potential PET-MAD-S 1.6 cooled 6 melts of about 102 atoms (starting temperature 4200 to 4400 K) at 91 to 97 K/ps, with its pressure corrected to DFT's, to 45% of their starting temperature, and then to 300 K in a few ps. VASP, in r²SCAN+rVV10 without spin, then relaxed each glass's atoms and volume at 0 K. Springs kept the hot anions from pairing. So fast a quench leaves more disorder than a real glass has, and the composition may really crystallise or unmix.", "cell": "Number 4 of 6. One cell's values scatter about the glass's.", "atoms_in_the_cell": {"O": 66, "Ta": 12, "Ti": 6, "Zr": 12}, "structure": {"method": "A learned potential's quench, last relaxed in r²SCAN+rVV10 by our DFT code.", "cubic_cell_side_angstrom": 10.551, "positions_angstrom": {"O": [[9.46, 8.65, 1.92], [0.15, 9.99, 10.52], [4.26, 7.77, 10.47], [0.2, 9.83, 5.58], [8.86, 8.31, 9.38], [4.02, 8.33, 4.94], [7.41, 3.92, 2.72], [0.34, 0.82, 2.53], [10.21, 3.4, 1.31], [8.05, 3.05, 6.93], [8.16, 0.15, 6.9], [6.7, 9.2, 0.2], [5.31, 10.12, 8.24], [10.48, 3.99, 7.04], [1.63, 8.66, 3.27], [4.73, 4.8, 4.2], [5.97, 6.78, 4.95], [0.94, 8.2, 7.87], [6.93, 4.55, 5.37], [6.55, 8.98, 6.4], [7.08, 6.97, 2.38], [2.92, 6.21, 3.56], [5.38, 0.01, 5.14], [2.05, 1.5, 10.55], [4.21, 3.11, 9.79], [2.16, 3.51, 3.62], [9.19, 6.27, 6.64], [0.39, 5.35, 5.06], [2.91, 10.31, 6.33], [7.68, 0.65, 9.36], [1.45, 3.87, 9.27], [1.92, 7.13, 5.73], [0.44, 0.63, 8.17], [8.64, 1.19, 1.28], [4.47, 2.88, 2.42], [8.81, 0.79, 4.07], [8.07, 9.04, 4.43], [9.22, 6.4, 0.67], [5.18, 5.4, 1.76], [4.73, 0.65, 0.26], [9.95, 3.23, 4.37], [6.73, 2.02, 4.82], [1.2, 7.36, 0.04], [8.35, 5.95, 4.12], [4.54, 5.45, 9.34], [10.09, 5.76, 9.04], [4.73, 4.63, 6.95], [4.35, 2.44, 5.34], [2.39, 4.87, 1.08], [0.26, 5.99, 2.46], [6.3, 0.72, 2.7], [5.94, 2.26, 7.88], [2.3, 6.02, 8.47], [4.76, 8.47, 2.36], [9.7, 2.48, 9.21], [7.52, 4.5, 9.12], [2.74, 9.92, 8.9], [6.76, 2.65, 10.54], [3.47, 0.34, 3.33], [10.04, 7.69, 4.16], [2.81, 2.27, 7.99], [7.3, 7.29, 7.87], [2.36, 4.61, 6.45], [6.75, 6.43, 10.4], [1.15, 2.03, 6.11], [4.06, 7.71, 7.35]], "Ta": [[7.8, 2.54, 8.78], [4.56, 9.41, 6.63], [7.36, 0.11, 5.23], [5.85, 3.18, 6.25], [3.51, 1.13, 9.54], [4.87, 1.52, 3.71], [3.33, 4.31, 8.43], [6.45, 5.41, 3.48], [0.77, 2.54, 7.99], [1.23, 9.89, 7.09], [5.82, 7.74, 0.96], [3.39, 4.53, 2.6]], "Ti": [[8.31, 6.36, 9.19], [1.24, 3.56, 5.17], [1.11, 6.85, 4.0], [9.13, 6.88, 2.55], [3.41, 9.07, 3.4], [10.16, 8.34, 0.15]], "Zr": [[7.71, 7.41, 5.71], [0.11, 1.32, 0.65], [5.81, 4.49, 10.47], [6.72, 0.69, 0.73], [0.71, 6.08, 7.11], [8.97, 4.46, 5.65], [0.43, 5.14, 0.4], [3.88, 6.29, 5.56], [8.89, 2.51, 2.81], [7.29, 9.43, 8.38], [2.74, 7.86, 9.27], [10.15, 9.79, 3.63]]}}, "density": {"method": "The volume that VASP's r²SCAN+rVV10 gave after the learned potential's quench.", "known_error": "It was 4% from the measured density (root mean square) in 45 oxide glasses and dense films.", "g_per_cm3": 6.52}, "thermal_conductivity": {"method": "Calculated by the harmonic theory of Allen and Feldman, in r²SCAN+rVV10 without spin, by our plane-wave PAW DFT code. That relaxed the cell's atoms again at its volume, to 0.003 eV/Å, and found its force constants by perturbation theory, at 500 eV and Γ. They were interpolated to 4×4×4 wavevectors, with the long-ranged forces of the Born charges. A mode's diffusivity sums its couplings to the others by the heat flux, and we gave that sum's delta function a Gaussian's standard deviation of 1.2 meV, which is four spacings of the lower half of the modes. The modes have Bose–Einstein statistics, and the structure is frozen at every temperature. Anharmonicity, the long free paths of sound waves, any electrons' heat and a film's interfaces are left out.", "known_error": "It usually reads low, and it failed its check on films. For about 55 bulk oxide glasses at room temperature, it gave a median 0.8 of the measured value, and 0.65 to 1.1 for eight in ten. About a quarter of those were measured as diffusivities, which we multiplied by our own heat capacities. For 19 oxide and nitride films the median was 0.8 too, but that range was 0.5 to 1.6, and it predicted the changes between one laboratory's films no better than assuming none. In–Zn and In–Ga–Zn oxides read 0.45 to 0.75, and no oxide of Hf or Zr could be checked. Other temperatures are nearly unchecked, and the cold values can be much lower still, as Si₃N₄'s was at 100 K.", "at_300_k_w_per_m_k": 0.896, "along_x_y_and_z_at_300_k_w_per_m_k": [0.939, 0.916, 0.833], "by_temperature_w_per_m_k": {"100 K": 0.419, "150 K": 0.597, "200 K": 0.73, "250 K": 0.826, "300 K": 0.896, "400 K": 0.985, "500 K": 1.04, "600 K": 1.07}}, "dielectric_response": {"method": "Perturbation theory in r²SCAN+rVV10 by our DFT code, on a shifted 2×2×2 mesh, with the ions' part from the harmonic modes at Γ. One soft mode can dominate that part in a cell.", "known_error": "These weren't themselves checked against measurements. In 356 oxide cells both constants were a median 2% above those of a method in VASP, whose static constant erred by about 25% against measured oxides. That one was 1.6 to 1.8 times too high for five of nine films with much La or Zr, and only 0.4 to 0.6 of the four highest measured constants, those of Nb₂O₅, SrTa₂O₆, LaLuO₃ and a bismuth borate.", "electronic_dielectric_constant": 4.87, "static_dielectric_constant": 24.1, "mean_born_charges_e": {"O": -2.55, "Ta": 6.05, "Ti": 4.94, "Zr": 5.5}}, "run_times": ["r²SCAN+rVV10 relaxation, perturbation theory with a field and Allen–Feldman sums in our DFT code (96 atoms): 498 s on 16 vCPUs (AMD EPYC)."]}